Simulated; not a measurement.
{"formula": "Ga2SiTe", "space_group": "I-42d", "property": "relaxed structure and formation energy", "method": {"name": "r²SCAN+rVV10", "program": "dft", "known_error": "On compounds with a large volume per atom in our tests, it missed measured formation enthalpies by 0.06 eV per atom and volumes by 1.7% on average."}, "notes": ["A learned potential took the relaxation's first steps, and DFT finished it. No distortion of lower symmetry was looked for, except any that an order of spins or orbitals brings, so the crystal may be unstable against one.", "The values with spin–orbit coupling rest on a further run, with no atom moved. All the others leave it out.", "The hull is built from a list of measured and predicted phases of these elements, in the same method. Most of those were relaxed by a learned potential and then loosely by DFT, which in a few left the potential's cell as it was.", "The formation energy is relative to α-Ga, diamond Si and trigonal Te.", "Our list of phases has no other structure of this formula, so none was compared.", "Without spin–orbit coupling, a narrow gap in r²SCAN+rVV10 of a compound of Sb, Te, Hg or Tl can be too wide as well as too narrow.", "With spin–orbit coupling a gap in r²SCAN+rVV10 is usually too narrow, so it needn't be nearer the real one than the gap without."], "values": {"formation_energy_eV_per_atom": -0.18, "energy_above_hull_meV_per_atom": 28, "cohesive_energy_eV_per_atom": 3.53, "band_gap_eV": 1.04, "gap_is_direct": false, "least_direct_gap_eV": 1.18, "density_g_per_cm3": 4.81, "volume_Å3_per_atom": 25.49, "magnetic_order": "none", "formation_energy_with_spin_orbit_eV_per_atom": -0.176, "band_gap_with_spin_orbit_eV": 0.9, "least_direct_gap_with_spin_orbit_eV": 1.04, "dimensions_of_bonding": 3, "is_polar": false, "nearest_neighbours_Å": {"Ga–Si": 2.39, "Ga–Te": 2.73}, "neighbours": {"Ga": "2 Si at 2.39 Å (121° apart) and 2 Te at 2.73 Å", "Si": "4 Ga at 2.39 Å [tetrahedron, angles 104 to 112°]", "Te": "4 Ga at 2.73 Å [TeGa₄ tetrahedron, angles 107 to 115°]"}, "shortest_distances_of_other_pairs_Å": {"Ga–Ga": 3.77}, "lowest_mixture_of_other_formulas": [{"formula": "GaTe", "space_group": "C2/m", "share_of_atoms": 0.5, "formation_energy_eV_per_atom": -0.416, "structure_is_from": "the Materials Project"}, {"formula": "Ga", "share_of_atoms": 0.25}, {"formula": "Si", "share_of_atoms": 0.25}], "energy_above_that_mixture_meV_per_atom": 28}, "structure": {"cell": {"a": 5.884, "c": 11.782}, "sites": [["Ga", "8d", 0.2003, 0.25, 0.125], ["Si", "4a", 0, 0, 0], ["Te", "4b", 0, 0, 0.5]], "relaxed_in": "r²SCAN+rVV10", "before_relaxation": {"source": "a calculated one from the Alexandria database", "space_group": "I-42d", "cell": {"a": 5.968, "c": 11.955}, "sites": [["Ga", "8d", 0.1994, 0.25, 0.125], ["Si", "4a", 0, 0, 0], ["Te", "4b", 0, 0, 0.5]]}}, "notes_on_the_results": {"notes": ["No moments survive from a start with parallel spins.", "The band gap is indirect, from Γ to a point near k = (0, 0, 0.9). The least direct gap lies at a point near k = (0, 0, 0.09). Here k is in the reciprocal axes of the conventional cell."]}, "run_times": {"relaxation_and_ground_state": ["The learned potential PET-MAD, first guess at the structure, which DFT may not use (8 atoms): 16 s on 4 vCPUs (AMD EPYC).", "r²SCAN+rVV10 single point, 3 runs (8 atoms): from 8 s (32 k-points) to 30 s (75 k-points, spin-polarised) on 4 vCPUs (AMD EPYC), summing to 49 s.", "r²SCAN+rVV10 relaxation (8 atoms, 75 k-points, 4 steps): 33 s on 4 vCPUs (AMD EPYC).", "r²SCAN+rVV10 single point with band energies, 4 runs (8 atoms, 75 k-points): from 10 s (bands at 17 k-points) to 14 s (bands at 49 k-points) on 4 vCPUs (AMD EPYC), summing to 45 s.", "r²SCAN+rVV10+SOC single point with band energies, 2 runs (8 atoms, 32 k-points): 11 s (bands at 10 k-points) and 71 s (with a search for the band edges) on 16 vCPUs (AMD EPYC).", "Together these used 31 vCPU-minutes."]}}